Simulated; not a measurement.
{"step": "Ni(iPr-dad)2* → Ni(iPr-dad)* + iPr-dad*", "covered_by": "C2H5*, 8 in the cell, or 4.9 a nm²", "abbreviations": {"iPr-dad": "1,4-diisopropyl-1,4-diazabutadiene, C8H16N2"}, "face": "NiAl(110)", "about": "Part of a network of reactions for the thermal atomic layer deposition of NiAl on itself. The slab was cut from the crystal at rev-vdW-DF2's lattice (a = 2.881 Å), and is 6.2 Å thick, with its lowest 50% of atoms held and Al and Ni outermost. In rev-vdW-DF2 it had the lowest surface energy of 8 endings of 5 low-index faces that aren't polar, each in its smallest cell, at chemical potentials midway between those of the film's equilibria with its two neighbouring solids. In rev-vdW-DF2's tests of this slab with Cl, CO and an adatom, a finer k-mesh than the energies' moved an energy of adsorption by up to 0.02 eV (1.2%), a wider cell (where the site was the same) by 0.01 eV (1.1%), and more held layers by 0.04 eV (2.9%), where the percentages are of those energies' mean size.", "method": "Plane-wave PAW DFT in our DFT code. rev-vdW-DF2 made the structures and vibrations, from starts that learned potentials proposed, and r²SCAN+rVV10, optB88-vdW and RPBE are single points on those structures. optB88-vdW is close kin to rev-vdW-DF2, so their agreement shows little. RPBE has no dispersion, so it binds large fragments too weakly, to the slab and to each other. A star marks what is adsorbed. Energies are electronic, with no zero-point energy unless they say so. PET-MAD ran with D3 dispersion. The slab is Al56Ni56, with its lowest 56 atoms held, in a cell of 1.64 nm² by 30 Å, with a dipole correction. Its k-mesh is 2×2 shifted for structures and 3×3 for energies, which are extrapolated from a Gaussian smearing of 0.2 eV. Each energy had a search for lower electronic states. rev-vdW-DF2's also tested for a magnet, and the other methods have spin only where it found one. In a bond or a structure the slab's atoms are marked (s) and the layer's (l), and z is from the slab's highest atom under the layer alone. Atoms count as bonded within 1.22 times the sum of their covalent radii plus 0.1 Å, and hollows of different stacking aren't told apart. Wavenumbers are with the slab held still, so by the reduced mass the stretch of a bond to one of its atoms is too low, by up to about half where that atom is much the lighter. The layer is held still too, so the stretch of a heavy atom's bond to one of its light atoms can be several times too low. The layer's copies are spectators, and whatever the equation names is added to them. Every structure has that same count, which stay whole on the slab but are arranged anew, and its energy is taken against the layer alone, as its own search arranged it, which needn't be the lowest way. What is added can squeeze the spectators into the rest of a small cell, which can cost more than on a wide face at this coverage. Only a metal atom that is added, bare or in a complex, may bond to spectators, and not if one of its ligands is their like. Any other bond to one counts as another species, and so as another step. Whether such a layer would form, or last at a process's temperature, isn't tested here. Each reactant and product is at its lowest found, in a cell of its own with the whole layer. But Ni(iPr-dad)2* was sought by landing the free molecule, so a lower form may lie behind a barrier. A path may pass through such a form, and the values still count from the given one.", "the_layer_alone_in_rev-vdW-DF2": {"copies_by_their_bonds": {"C to 1 Al": 5, "C to 1 Al and 1 Ni": 2, "C to 1 Ni": 1}}, "search": "The learned potential PET-MAD began 64 scans, tried tops in 144 further arrangements of the spectators, and refined the lowest. DFT tried 1 of its lowest paths, and a lower one may exist. Moves between sites, of the spectators too, are taken to be faster than the step.", "known_errors": ["Against 15 barriers of small molecules on Ru, Rh, Ir and NiAl, derived from measurements (three are those of functionals that match molecular beams, one of them RPBE), the mean absolute error was 0.41 eV (46% of the mean size) in rev-vdW-DF2, 0.50 (55%) in r²SCAN+rVV10, 0.35 (39%) in optB88-vdW and 0.16 (18%) in RPBE. On average rev-vdW-DF2 put the 7 from the gas 0.56 eV (77%) too low, the 5 splittings on the surface 0.29 eV (31%) too low and the 3 recombinations 0.28 eV (22%) too high. In rev-vdW-DF2, 29 differences between them of over 0.2 eV (0.87 on average) were 58% off, and 86% had the right sign. So rev-vdW-DF2 missed our pass mark (0.2 eV and 25%, with differences under 50% off and 85% right in sign). RPBE met it. Trends between faces are barely tested. No measured case had a halogen, a precursor or a large ligand, or was on Mo or a silicide.", "In all 26 whole reactions that were checked against tabulated enthalpies (of metal halides, carbonyls and RuO₄), all four methods put the way from the gaseous precursor to the film too far uphill, by a mean 1.6 to 1.9 eV a molecule (47% to 57% of the mean size). Their spread doesn't show this error, and how it's shared among the steps is unknown.", "That check is of clean faces. Among spectators only two values were checked, water's binding among O on Ru and CO's barrier to burning among O on Rh (with 0.44 of a layer, against the measured 0.5), and the mean absolute error was 0.18 eV (20% of the mean size) in rev-vdW-DF2, 0.33 (37%) in r²SCAN+rVV10, 0.18 (21%) in optB88-vdW and 0.27 (30%) in RPBE. These are too few for a pass.", "A lower arrangement may exist. A fragment that is no step's reactant has seldom had such a start.", "Of 161 random states and tops on covered faces, a search twice as long from another seed found one lower by over 0.1 eV for 29 (18%), by 1.12 eV at most, and only a higher one for 25. It found one for 1 of the 2 that had none.", "In 14 random cases with no spin in the narrower cells, VASP's r²SCAN+rVV10 gave the saddles' heights over their two ends within 0.008 eV of this program's on average (1.0% of their mean size), and 0.04 eV at worst."], "outcome": "The top is a saddle that was converged on DFT's forces, with a negative curvature along its mode. DFT relaxations from its two sides gave the structures before and after it. Those could stop at 0.05 eV/Å, so either may be a shelf and no true minimum.", "top_above_the_reactants_eV": {"covered": {"rev-vdW-DF2": 2.59, "r²SCAN+rVV10": 2.5, "optB88-vdW": 2.37, "RPBE": 2.44, "range": "0.22 eV, 9% of their mean size (0.22 eV without RPBE)"}}, "top_above_the_free_molecule_eV": {"covered": {"rev-vdW-DF2": 1.8, "r²SCAN+rVV10": 1.72, "optB88-vdW": 1.21, "RPBE": 3.15, "range": "1.94 eV, 98% of their mean size (0.59 eV without RPBE)", "signs": "agree"}}, "rates": {"about": "By transition-state theory, at kT/h over the highest in free energy of the top and the two sides, with no tunnelling, diffusion or count of equivalent paths. Where two fragments meet, a constant is per site, and is to be multiplied by both coverages. The adsorbate's atoms vibrate harmonically on a rigid slab, with imaginary modes and those under 50 cm⁻¹ raised to that, which understates the entropy of what is loosely bound. They leave out the layer's own vibrations and the entropy of its arrangements. The products apart have no energy here, so no rise to them is counted.", "°C": [200, 300, 400], "forward": {"rev-vdW-DF2_zero_point_change_to_the_top_eV": -0.06, "rev-vdW-DF2_prefactor_over_the_top_at_300_°C_per_s": "2.7e+13", "log10_rate_constant_per_s": {"rev-vdW-DF2": [-13.5, -8.7, -5.4], "r²SCAN+rVV10": [-12.6, -8.0, -4.8], "optB88-vdW": [-11.2, -6.8, -3.8], "RPBE": [-12.0, -7.5, -4.3], "range": [2.3, 1.9, 1.6], "range_without_RPBE": [2.3, 1.9, 1.6]}}, "from_the_gas": {"about": "Of an ideal gas that is trapped at every collision, and then either leaves or takes this step, on 15 sites a nm². It assumes a free way to where the path begins, which may be a ready hole in the layer, so the real chance may be orders of magnitude lower.", "collisions_per_site_and_s_at_10_Pa": [4400.0, 4000.0, 3700.0], "log10_chance_per_collision_if_the_way_in_is_free": {"rev-vdW-DF2": [-25.4, -21.8, -19.3], "r²SCAN+rVV10": [-24.6, -21.2, -18.7], "optB88-vdW": [-19.1, -16.7, -14.9], "RPBE": [-39.7, -33.7, -29.4], "range": [20.6, 17.0, 14.5], "range_without_RPBE": [6.3, 5.1, 4.4]}}}, "in_rev-vdW-DF2": {"apart": {"Ni(iPr-dad)2*": "it lies clear of the slab"}, "along_the_path": {"before": {"eV_against_the_top_on_the_structures_mesh": -2.57, "parting_Ni1–N12_Å": 1.88, "bonded": "it lies clear of the slab"}, "top": {"eV_against_the_top_on_the_structures_mesh": 0.0, "parting_Ni1–N12_Å": 3.09, "bonded": "it lies clear of the slab; Ni to a spectator's C; Ni to a spectator's H"}, "after": {"eV_against_the_top_on_the_structures_mesh": -0.09, "parting_Ni1–N12_Å": 3.85, "bonded": "it lies clear of the slab; Ni to a spectator's C; Ni to a spectator's H"}}, "at_the_top": {"bonds_to_the_slab_Å": "none, and the nearest contact is 2.94 Å", "own_bonds_Å": {"C2–C6": 1.53, "C6–C8": 1.53, "C6–N12": 1.46, "N12–C13": 1.28, "C13–C15": 1.48, "C15–N17": 1.27, "N17–C18": 1.46, "C18–C20": 1.53, "C18–C24": 1.53, "C28–C32": 1.53, "C32–C34": 1.52, "Ni1–N38": 1.92, "C32–N38": 1.46, "N38–C39": 1.32, "C39–C41": 1.42, "Ni1–N43": 1.91, "C41–N43": 1.32, "N43–C44": 1.46, "C44–C46": 1.53, "C44–C50": 1.53}, "bader_charge_e": 0.36, "bader_charges_e": {"Ni1": 0.69, "C2": 0.01, "C6": 0.35, "C8": 0.03, "N12": -1.08, "C13": 0.66, "C15": 0.67, "N17": -1.08, "C18": 0.35, "C20": 0.01, "C24": 0.02, "C28": 0.01, "C32": 0.36, "C34": 0.02, "N38": -1.09, "C39": 0.51, "C41": 0.51, "N43": -1.08, "C44": 0.36, "C46": 0.02, "C50": 0.01}, "work_function_eV": {"the_layer_alone": 4.01, "with_it": 3.25}, "moment_of_the_cell_μB": 1.42, "wavenumbers_cm-1": "40i 43 45 48 55 56 62 63 71 80 83 91 96 99 101 106 112 113 131 141 146 152 195 220 227 237 243 251 257 260 268 274 281 286 295 324 329 363 370 382 388 435 437 453 459 464 486 494 521 550 592 690 694 753 790 835 837 845 870 883 892 902 902 905 908 922 928 929 935 937 969 975 998 1014 1061 1099 1104 1111 1116 1118 1121 1126 1146 1150 1155 1157 1160 1232 1263 1268 1275 1296 1301 1302 1311 1329 1335 1337 1340 1345 1348 1358 1360 1364 1368 1374 1375 1415 1420 1425 1431 1432 1434 1435 1439 1440 1444 1445 1447 1451 1454 1458 1459 1463 1503 1584 1673 2883 2885 2898 2919 2922 2932 2933 2934 2936 2939 2940 2941 2948 2962 2994 2998 3000 3001 3005 3006 3006 3007 3009 3014 3015 3019 3023 3027 3034 3044 3054 3069", "to_the_nearest_spectators_Å": ["Ni1–C(l) 2.25", "Ni1–H(l) 1.82", "H7–H(l) 1.98", "H31–H(l) 2.21", "H23–H(l) 2.22"]}}, "notes": ["Ni(iPr-dad)2* is bound differently on the clean face (Ni to 2 Al and 1 Ni; N to 1 Al (×2); C to 1 Ni), so the two faces' values are of unlike states.", "On the clean face, the reactants are still whole on both sides of the saddle, so it only changes how they're bound.", "In RPBE the reactant lies above the free molecule at this structure, so barriers and rates from that state mean little there."], "run_times": ["a search for a fragment's layers with the learned potential PET-MAD (238 atoms): 16,288 s on 16 vCPUs (Intel Xeon).", "anneals by molecular dynamics, and relaxations with a learned potential, and not DFT (168 atoms): 111 s on one shared H100.", "relaxations with a learned potential, and not DFT (168 atoms): 2 s on one shared H100.", "rev-vdW-DF2 relaxation of a slab in our DFT code, 4 runs (168 atoms): 403 to 676 s each on 16 vCPUs (AMD EPYC, Intel Xeon).", "rev-vdW-DF2 single point on a slab in our DFT code, with a search for lower electronic states, 2 runs (168 atoms): 51 to 337 s each on 16 vCPUs (AMD EPYC).", "a search for a fragment's poses with the learned potential PET-MAD (165 atoms): 1,870 s on 16 vCPUs (AMD EPYC).", "a search for a step's saddles with the learned potential PET-MAD, 2 runs (165 to 221 atoms): 10,617 to 12,832 s each on 16 vCPUs (AMD EPYC).", "a search for a fragment's poses among spectators with the learned potential PET-MAD (221 atoms): 1,438 s on 16 vCPUs (AMD EPYC).", "rev-vdW-DF2 search for a saddle and its ends in our DFT code, with the learned potential PET-MAD choosing the steps (221 atoms): 12,577 s on 16 vCPUs (AMD EPYC).", "a run of our DFT code that needed more memory (168 atoms): 612 s on 16 vCPUs (AMD EPYC).", "rev-vdW-DF2 single point on a slab in our DFT code, with a search for lower electronic states, 2 runs (168 to 221 atoms): 639 to 725 s each on 32 vCPUs (AMD EPYC, Intel Xeon).", "r²SCAN+rVV10 single point on a slab in our DFT code, with a search for lower electronic states (168 atoms): 457 s on 16 vCPUs (Intel Xeon).", "optB88-vdW single point on a slab in our DFT code, with a search for lower electronic states (168 atoms): 176 s on 16 vCPUs (Intel Xeon).", "RPBE single point on a slab in our DFT code, with a search for lower electronic states (168 atoms): 138 s on 16 vCPUs (Intel Xeon).", "r²SCAN+rVV10 single point on a slab in our DFT code, with a search for lower electronic states (221 atoms): 349 s on 32 vCPUs (AMD EPYC).", "optB88-vdW single point on a slab in our DFT code, with a search for lower electronic states (221 atoms): 437 s on 32 vCPUs (Intel Xeon).", "RPBE single point on a slab in our DFT code, with a search for lower electronic states (221 atoms): 202 s on 32 vCPUs (AMD EPYC).", "rev-vdW-DF2 force constants of an adsorbate by finite differences in our DFT code, 9 runs (221 atoms): 1,557 to 7,287 s each on 16 vCPUs (AMD EPYC, Intel Xeon)."]}